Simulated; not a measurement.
{"material": "amorphous SiO₂/largely crystalline HfO₂ with an oxide layer of 50% W and 50% Yb, at 10.9×10¹⁴ cations/cm²", "family": "thinner and thicker dipole layers between amorphous silica and largely crystalline hafnia", "design": {"dopant": "Yb", "codopant": "W", "share": 50, "cations": 12}, "added_cations_1e14_per_cm2": {"W": 5.44, "Yb": 5.44}, "method": "Learned potentials made this structure. NEP89 quenched the two films, and PET-MAD relaxed them, and then, with every mass set to 25 u, melted the middle of the stack at 5000 K, held it at 3200 K for 4.5 ps, cooled it to 1400 K in 9 ps and then to 100 K, and relaxed it. r²SCAN in VASP at 420 eV (PAW, Γ point, dipole correction) then relaxed it for up to 12 steps, towards 0.12 eV/Å. Atoms tagged 0 stayed where the potentials put them, and those tagged 2 moved as one body. A threshold shift is the vacuum step of a blank, which is the same stack with a layer of HfO₂, less this stack's. The learned potential is poor for open 4f shells, so it melted Lu in place of Yb, and only the DFT relaxation tells the two apart. There Yb is trivalent, with its 4f electrons held in the core, so their levels are left out of the gap. Our DFT code has no PAW file of Eu, Gd or Yb with 4f in the core, so VASP calculated these cells. The undoped ones are our DFT code's. The blank's layer has as many cations as this one. What HSE06 adds to the blank is taken from a blank with eight. No cell was tested for whether bonds still join the silica to the hafnia.", "check_against_measurements": "At this dose the method failed its check. With La, Al and Y, mean shifts from the blank were 0.37 V off, where predicting no shift gives 0.29, though the three came out in the measured order. From the stack with no layer, which wasn't the check's zero, they were 0.20 V off. The measured values were interpolated or scaled from other doses, and the other elements and quantities are unchecked at this one. No measured shift was compared for W. No measured shift was compared for Yb.", "limits": "There is no silicon channel, gate metal or fixed charge, and the layer was put at the interface by hand. The potentials have no explicit long-range electrostatics. PET-MAD's energies favour large dipoles more than r²SCAN's do, so it probably exaggerates differences between layers. The slab's free faces can set its gap. The melt's height is fixed by an assumed volume for each oxide, which the added thickness mostly repeats.", "note": "This is one small glass. Its step scatters from glass to glass by 0.6 to 1.2 V, depending on the layer, so only the mean of many is a prediction. A state's shares are of its weight inside VASP's PAW spheres, and another division would give other shares.", "zero_of_the_shifts": "The blank only adds HfO₂ to HfO₂, which should shift nothing, yet its vacuum step lies 0.41 ± 0.05 V from that of the stack with no layer, for an unknown cause. So the zero of these shifts is unsure by about that much, and those from the blank were mostly more negative than the measured ones. This layer's mean shift is negative from the blank and positive from the stack with no layer, so the calculation doesn't show which way it moves a threshold.", "threshold_shift_of_all_cells_V": {"mean": -0.281, "standard_error": 0.092, "cells": 128, "mean_from_the_stack_with_no_layer": 0.129}, "r2SCAN": {"vacuum_step_hafnia_less_silica_eV": -2.467, "slab_gap_eV": 2.536, "highest_filled_state_shares": {"Si": 0.01, "O": 0.91, "Hf": 0.0, "W": 0.01, "Yb": 0.08}, "lowest_empty_state_shares": {"Si": 0.0, "O": 0.21, "Hf": 0.07, "W": 0.69, "Yb": 0.03}, "threshold_shift_V": -0.116, "largest_force_left_eV_per_angstrom": 0.378, "dopants": {"W": {"effective_coordination_number": 4.4, "oxygen_bond_angstrom": 1.831, "share_of_its_oxygens_on_Si": 0.15, "share_of_its_oxygens_on_Hf": 0.37}, "Yb": {"effective_coordination_number": 5.52, "oxygen_bond_angstrom": 2.203, "share_of_its_oxygens_on_Si": 0.32, "share_of_its_oxygens_on_Hf": 0.32}}, "Si_O_Si_bridges": 43, "oxygens_on_one_Si": 10, "O_O_bonds": 0}, "structure_from_the_learned_potentials": {"cell_angstrom": [10.5, 10.5, 32.0], "elements": "Si O O O O O Si O O O O O Si Si O Si O O O Si O O O Si O Si Si Si O O Si Si O Si Si Si O O O Si Si O Si O O Si O O O O O Si O Si O O O O Si O Si O Si O O O O O O O O O O O O O O O Hf Hf O O O O O Hf Hf Hf Hf O O O O O O O Hf O Hf Hf O Hf O Hf Hf O O O O O Hf O O O O O O Hf O O O Hf O O Hf Hf O Hf O O Hf O Hf Hf O Hf O O O O O O Hf Hf O O O W Yb O Yb O O O O W O O O O W O Yb O O O O O O O O O Yb W O O Yb O O W Yb W O", "tags": "110111110011111110000100100001110110001000001000001010101010001011100111111222121221212111212211212222212221112112122112121111122212212211122211111111111111111111111111111111111111111", "positions_angstrom": [[10.361, 2.905, 11.615], [9.748, 7.836, 14.137], [5.498, 1.942, 7.99], [5.166, 7.894, 12.152], [9.199, 3.978, 11.314], [3.572, 7.978, 10.083], [2.527, 6.856, 9.599], [1.133, 2.973, 20.704], [8.62, 5.064, 6.89], [3.021, 6.167, 8.196], [7.719, 9.183, 15.595], [10.475, 8.415, 11.784], [4.931, 8.599, 10.712], [5.374, 3.597, 12.534], [4.601, 7.05, 14.623], [8.692, 9.107, 14.324], [6.606, 4.346, 11.696], [2.45, 4.68, 5.987], [6.457, 4.384, 8.219], [3.416, 8.642, 6.451], [3.221, 0.674, 7.63], [8.039, 5.649, 9.586], [1.993, 8.897, 7.247], [6.089, 3.212, 7.168], [7.989, 8.814, 12.869], [8.752, 9.887, 7.512], [2.376, 6.126, 6.682], [6.188, 8.374, 8.002], [5.011, 3.895, 6.164], [3.644, 1.752, 10.082], [2.397, 4.743, 11.959], [3.918, 0.932, 11.458], [9.232, 0.253, 6.213], [8.024, 5.081, 11.133], [9.221, 7.734, 12.502], [0.744, 7.982, 7.774], [3.233, 3.182, 7.983], [9.786, 8.64, 7.685], [1.096, 7.56, 9.291], [7.53, 5.58, 8.006], [8.826, 3.444, 6.792], [0.48, 1.343, 7.83], [0.002, 1.269, 6.271], [3.533, 9.895, 5.421], [2.34, 5.725, 10.702], [3.462, 3.5, 6.384], [7.404, 2.807, 6.32], [4.726, 8.61, 7.384], [8.807, 0.345, 8.832], [3.287, 2.171, 5.477], [1.717, 10.242, 15.24], [3.953, 1.818, 8.532], [9.245, 2.154, 15.554], [2.821, 0.724, 6.024], [1.352, 3.546, 11.714], [9.991, 2.781, 5.864], [4.99, 1.953, 12.271], [9.069, 2.975, 8.334], [4.458, 8.327, 13.562], [6.768, 6.92, 7.584], [9.789, 1.638, 8.891], [0.836, 6.633, 6.844], [9.127, 1.458, 14.129], [7.237, 9.408, 7.338], [4.822, 10.181, 10.966], [10.354, 1.853, 10.374], [8.52, 6.361, 12.009], [3.229, 7.18, 5.77], [1.272, 0.677, 5.51], [6.004, 1.562, 16.558], [3.952, 4.33, 12.194], [6.117, 8.405, 9.621], [8.088, 8.657, 19.35], [2.201, 4.44, 18.685], [6.81, 1.726, 19.135], [10.203, 5.395, 26.53], [2.146, 5.4, 26.569], [7.714, 3.652, 24.761], [5.598, 6.824, 18.995], [0.998, 0.145, 26.15], [9.136, 1.893, 22.732], [10.241, 3.644, 24.572], [2.148, 8.894, 26.569], [3.474, 1.987, 15.522], [4.948, 5.406, 26.511], [2.546, 1.676, 21.342], [3.579, 8.899, 25.035], [0.11, 3.632, 22.451], [7.751, 5.258, 21.274], [9.166, 0.113, 20.779], [4.95, 1.906, 26.513], [6.392, 8.792, 22.883], [10.24, 7.146, 24.573], [4.989, 7.151, 24.552], [3.771, 3.281, 20.834], [1.272, 1.847, 22.937], [8.831, 5.402, 25.057], [1.248, 0.216, 20.881], [8.831, 1.902, 25.057], [0.999, 7.147, 26.152], [7.716, 7.154, 24.762], [6.239, 0.154, 26.144], [4.948, 8.904, 26.509], [10.4, 0.306, 22.446], [1.0, 3.646, 26.152], [2.46, 0.146, 24.751], [4.988, 3.65, 24.556], [0.94, 8.944, 18.586], [6.3, 5.628, 22.6], [3.801, 5.513, 22.944], [6.241, 3.653, 26.144], [9.217, 3.886, 20.86], [3.299, 7.405, 19.282], [7.388, 5.404, 26.574], [4.078, 1.839, 22.865], [2.463, 3.65, 24.754], [10.204, 8.903, 26.529], [5.22, 0.714, 18.53], [9.343, 9.0, 22.864], [2.15, 1.896, 26.569], [6.712, 3.348, 21.516], [6.241, 7.154, 26.141], [3.554, 10.445, 17.474], [1.024, 5.362, 22.298], [5.004, 7.233, 22.449], [7.778, 8.972, 21.358], [6.822, 0.393, 21.517], [3.58, 1.899, 25.037], [7.391, 1.906, 26.579], [7.713, 0.156, 24.763], [4.971, 3.957, 22.403], [7.388, 8.905, 26.575], [3.579, 5.401, 25.037], [5.087, 10.468, 22.4], [2.46, 7.149, 24.75], [8.831, 8.905, 25.055], [6.096, 9.465, 18.017], [9.087, 5.257, 22.995], [0.538, 6.23, 19.34], [4.987, 0.152, 24.556], [10.208, 1.896, 26.525], [10.239, 0.143, 24.57], [10.332, 6.915, 22.511], [8.021, 1.95, 20.71], [2.809, 8.128, 13.427], [3.333, 4.869, 15.513], [6.903, 4.235, 16.896], [1.556, 7.64, 19.603], [8.039, 2.315, 17.224], [1.234, 1.517, 17.556], [0.094, 4.02, 19.106], [1.187, 8.004, 21.342], [4.888, 9.742, 14.112], [10.1, 2.117, 12.995], [1.825, 7.112, 15.866], [3.851, 4.223, 19.165], [3.8, 8.907, 22.817], [4.697, 5.438, 20.4], [7.189, 5.688, 19.416], [6.632, 7.081, 17.254], [8.067, 5.724, 16.817], [9.743, 10.387, 14.197], [4.974, 3.641, 16.174], [8.235, 5.781, 15.139], [5.639, 3.463, 14.13], [4.683, 5.25, 17.883], [7.615, 1.24, 13.676], [4.266, 2.665, 18.286], [9.349, 2.194, 19.019], [8.814, 10.431, 17.586], [8.723, 7.081, 21.315], [4.232, 0.504, 20.488], [1.227, 9.565, 13.092], [2.824, 6.365, 14.705], [9.011, 7.438, 17.241], [1.888, 5.563, 13.287], [10.48, 0.35, 18.991], [5.88, 7.912, 20.68], [9.384, 4.624, 17.458], [7.861, 8.873, 17.548], [5.727, 1.105, 14.386], [2.44, 0.828, 16.4], [2.612, 0.457, 12.233]]}, "structure_after_r2SCAN": {"cell_angstrom": [10.5, 10.5, 32.0], "elements": "Si O O O O O Si O O O O O Si Si O Si O O O Si O O O Si O Si Si Si O O Si Si O Si Si Si O O O Si Si O Si O O Si O O O O O Si O Si O O O O Si O Si O Si O O O O O O O O O O O O O O O Hf Hf O O O O O Hf Hf Hf Hf O O O O O O O Hf O Hf Hf O Hf O Hf Hf O O O O O Hf O O O O O O Hf O O O Hf O O Hf Hf O Hf O O Hf O Hf Hf O Hf O O O O O O Hf Hf O O O W Yb O Yb O O O O W O O O O W O Yb O O O O O O O O O Yb W O O Yb O O W Yb W O", "tags": "110111110011111110000100100001110110001000001000001010101010001011100111111222121221212111212211212222212221112112122112121111122212212211122211111111111111111111111111111111111111111", "positions_angstrom": [[10.507, 2.998, 11.526], [9.841, 7.964, 14.057], [5.498, 1.942, 7.99], [5.234, 7.919, 12.123], [9.353, 4.083, 11.251], [3.603, 8.099, 10.034], [2.585, 6.924, 9.583], [1.589, 3.197, 20.513], [8.62, 5.064, 6.89], [3.021, 6.167, 8.196], [7.862, 9.397, 15.439], [10.681, 8.45, 11.741], [4.983, 8.643, 10.693], [5.529, 3.648, 12.48], [4.75, 7.118, 14.627], [8.83, 9.271, 14.16], [6.74, 4.404, 11.64], [2.45, 4.68, 5.987], [6.457, 4.384, 8.219], [3.416, 8.642, 6.451], [3.221, 0.674, 7.63], [8.094, 5.69, 9.551], [1.993, 8.897, 7.247], [6.089, 3.212, 7.168], [8.163, 8.963, 12.696], [8.752, 9.887, 7.512], [2.376, 6.126, 6.682], [6.188, 8.374, 8.002], [5.011, 3.895, 6.164], [3.697, 1.775, 10.092], [2.542, 4.798, 11.94], [4.047, 0.982, 11.456], [9.232, 0.253, 6.213], [8.15, 5.152, 11.09], [9.371, 7.819, 12.406], [0.744, 7.982, 7.774], [3.233, 3.182, 7.983], [9.786, 8.64, 7.685], [1.119, 7.555, 9.289], [7.53, 5.58, 8.006], [8.826, 3.444, 6.792], [0.48, 1.343, 7.83], [0.002, 1.269, 6.271], [3.533, 9.895, 5.421], [2.53, 5.846, 10.749], [3.462, 3.5, 6.384], [7.404, 2.807, 6.32], [4.726, 8.61, 7.384], [8.807, 0.345, 8.832], [3.287, 2.171, 5.477], [1.936, 10.373, 15.21], [3.953, 1.818, 8.532], [9.504, 2.29, 15.458], [2.821, 0.724, 6.024], [1.506, 3.62, 11.58], [9.991, 2.781, 5.864], [5.145, 1.999, 12.237], [9.069, 2.975, 8.334], [4.593, 8.377, 13.557], [6.768, 6.92, 7.584], [9.789, 1.638, 8.891], [0.836, 6.633, 6.844], [9.346, 1.582, 14.045], [7.237, 9.408, 7.338], [4.936, 10.224, 10.976], [10.402, 1.885, 10.352], [8.638, 6.451, 11.954], [3.229, 7.18, 5.77], [1.272, 0.677, 5.51], [6.308, 1.68, 16.484], [4.089, 4.362, 12.206], [6.167, 8.414, 9.619], [8.496, 8.864, 19.168], [2.615, 4.657, 18.529], [7.227, 1.82, 19.011], [10.751, 5.606, 26.307], [2.694, 5.612, 26.346], [8.262, 3.864, 24.538], [5.942, 7.133, 18.805], [1.546, 0.356, 25.927], [9.64, 2.126, 22.515], [10.788, 3.856, 24.349], [2.695, 9.105, 26.346], [3.794, 2.105, 15.381], [5.496, 5.618, 26.288], [3.017, 1.901, 21.149], [4.126, 9.11, 24.811], [0.592, 3.872, 22.216], [8.238, 5.493, 21.008], [9.616, 0.303, 20.6], [5.497, 2.117, 26.289], [6.892, 8.977, 22.676], [10.788, 7.358, 24.35], [5.537, 7.362, 24.329], [4.217, 3.545, 20.711], [1.765, 2.06, 22.733], [9.379, 5.614, 24.834], [1.692, 0.472, 20.647], [9.379, 2.114, 24.834], [1.546, 7.358, 25.928], [8.264, 7.366, 24.538], [6.787, 0.366, 25.921], [5.496, 9.115, 26.285], [10.888, 0.529, 22.222], [1.548, 3.857, 25.928], [3.008, 0.358, 24.528], [5.536, 3.861, 24.333], [1.324, 9.154, 18.304], [6.808, 5.843, 22.352], [4.33, 5.71, 22.757], [6.789, 3.865, 25.921], [9.693, 4.123, 20.628], [3.705, 7.604, 18.977], [7.936, 5.615, 26.351], [4.573, 2.031, 22.674], [3.011, 3.861, 24.531], [10.751, 9.114, 26.306], [5.618, 0.901, 18.326], [9.864, 9.21, 22.663], [2.698, 2.107, 26.346], [7.185, 3.59, 21.259], [6.789, 7.365, 25.918], [3.891, 10.637, 17.384], [1.514, 5.597, 22.085], [5.503, 7.428, 22.234], [8.248, 9.183, 21.172], [7.318, 0.622, 21.411], [4.128, 2.11, 24.814], [7.939, 2.117, 26.356], [8.26, 0.367, 24.539], [5.485, 4.172, 22.212], [7.936, 9.117, 26.352], [4.127, 5.613, 24.814], [5.562, 10.667, 22.188], [3.008, 7.361, 24.526], [9.378, 9.116, 24.832], [6.402, 9.551, 17.915], [9.592, 5.48, 22.772], [0.882, 6.398, 19.059], [5.535, 0.364, 24.332], [10.756, 2.107, 26.302], [10.787, 0.354, 24.347], [10.812, 7.136, 22.289], [8.466, 2.147, 20.538], [2.938, 8.169, 13.446], [3.568, 4.93, 15.489], [7.201, 4.361, 16.782], [1.938, 7.802, 19.286], [8.356, 2.484, 17.117], [1.596, 1.798, 17.479], [0.537, 4.145, 18.849], [1.592, 8.205, 21.029], [5.048, 9.799, 14.079], [10.297, 2.266, 12.936], [1.936, 7.089, 15.892], [4.275, 4.502, 19.027], [4.306, 9.096, 22.643], [5.114, 5.751, 20.244], [7.561, 5.965, 19.213], [6.971, 7.252, 17.053], [8.357, 5.862, 16.684], [9.945, 10.504, 14.086], [5.266, 3.777, 16.067], [8.514, 5.861, 14.992], [5.883, 3.51, 14.056], [5.068, 5.5, 17.709], [7.829, 1.329, 13.612], [4.702, 2.897, 18.21], [9.734, 2.357, 18.854], [9.167, 10.602, 17.371], [9.187, 7.307, 21.114], [4.681, 0.72, 20.334], [1.375, 9.62, 13.081], [2.957, 6.406, 14.69], [9.34, 7.617, 17.009], [2.008, 5.554, 13.304], [10.828, 0.499, 18.782], [6.292, 8.19, 20.486], [9.691, 4.767, 17.321], [8.197, 9.037, 17.359], [5.938, 1.154, 14.333], [2.74, 0.989, 16.304], [2.764, 0.515, 12.278]]}, "run_times": ["melt and quench of 2 cells with the learned potential PET-MAD, 64 runs (183 atoms): 2,363 to 5,221 s each on 4 vCPUs (AMD EPYC, Intel Xeon).", "r²SCAN relaxation in VASP, 128 runs (183 atoms): 1,918 to 6,652 s each on 16 vCPUs (AMD EPYC, Intel Xeon).", "HSE06 single point in VASP, 4 runs (183 atoms): 1,917 to 3,871 s each on 16 vCPUs (AMD EPYC)."]}